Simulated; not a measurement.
{"formula": "Cu2UO2(PO4)2", "space_group": "C2/m", "property": "surface energy and band edges", "of": {"face": "(2 0 -1)", "termination": "O, with P at 1.53 Å, 2 O at 1.87 Å and O at 2.29 Å beneath it as cut"}, "method": {"name": "r²SCAN on a slab", "program": "dft", "known_error": "Magnets with a gap are untested, and on ten faces of other crystals ionisation energies were on average 0.8 eV too low in r²SCAN and 0.4 eV off in HSE06, and up to 1.7 and 1.1 too low."}, "notes": ["The slab was started in the crystal's magnetic order, and no other was tried at the face.", "The band edges are the crystal's own, and leave out the face's states in the gap.", "The moments are sizes, for each element's outermost atoms, however deep those lie. Each is within a sphere whose radius is about 0.4 of its atom's shortest bond, so a change in that bond at the face changes the value by that alone.", "The cut isn't flat, but goes round some atoms.", "The cut breaks 9.4 Cu–O (1.96 Å) bonds per nm², for the two new faces together.", "The slab's atoms weren't shaken in DFT, so any distortion that orders the orbitals at the face may have been missed. In our tests with a U on six faces whose ions have a choice of orbitals, shaking lowered two surface energies, by 12 and 23%.", "The slab is bare and stoichiometric. A learned potential (PET-OMat) chose its cut and starting positions, from which r²SCAN relaxed it, with its middle held. A reconstruction may have been missed.", "The remaining notes are on the crystal's structure and ground state.", "r²SCAN can choose the wrong magnetic order, or give one to a crystal that really has none."], "caution": "Some of these results are doubtful; see the notes after them.", "values": {"surface_energy_J_per_m2": 0.81, "ionisation_energy_eV": 10.08, "electron_affinity_eV": 8.32, "gap_at_face_eV": 0.52, "filled_surface_states_above_valence_top_eV": 1.24, "tensile_surface_stress_averaged_over_directions_N_per_m": 0.6, "outer_atoms_move_out_from_slab_middle_A": {"O": -0.59}, "moment_within_spheres_of_topmost_atoms_μB": {"Cu": 0.68}, "their_moment_within_spheres_in_the_crystal_μB": {"Cu": 0.71}}, "structure": {"cell": {"a": 14.124, "b": 5.775, "c": 5.036, "beta": 107.42}, "sites": [["Cu", "4e", 0.25, 0.25, 0], ["U", "2c", 0, 0, 0.5], ["P", "4i", 0.3502, 0, 0.5822], ["O", "4i", 0.0928, 0, 0.8365], ["O", "4i", 0.2796, 0, 0.276], ["O", "4i", 0.284, 0, 0.7806], ["O", "8j", 0.0878, 0.2815, 0.3671]], "relaxed_in": "r²SCAN", "starting_structure": "a calculated one from the Materials Project", "slab": {"atoms": 150, "thickness_A": 23.1, "surface_cell": {"a": 5.78, "b": 14.69, "gamma": 90.0}}}, "ground_state": {"method": "r²SCAN", "program": "dft", "energy_above_hull_meV_per_atom": 0, "magnetic_order": "antiferromagnetic"}, "notes_on_the_results": {"notes": ["Relaxing forms new Cu–O bonds of 1.93 Å in place of severed ones.", "It moves O atoms by up to 1.3 Å, so the values are of a face that has rearranged, and may no longer end as it was cut.", "A calculation of the band edges in HSE06 failed.", "The values leave out spin–orbit coupling, which takes the crystal's gap from 1.76 to 1.67 eV, and can move both band edges.", "The remaining notes are on the crystal's structure and ground state.", "Without a U, the gap in r²SCAN of a compound with moments on an open d shell can be several times too narrow."]}, "run_times": {"this_property": ["The learned potential PET-OMat, first guess at the structure, which DFT may not use (30 atoms): 9 s on 4 vCPUs (AMD EPYC).", "The learned potential PET-OMat, screening and relaxations of candidate slabs, 4 runs: from 2.3 min (at most 96 atoms, 1 face) to 17 min (at most 200 atoms, 7 faces) on 16 vCPUs (AMD EPYC), summing to 35 min.", "r²SCAN relaxation in a fixed cell, 6 runs (spin-polarised, cell with vacuum): from 78 s (60 atoms, 6 k-points, 7 steps) to 7.3 min (150 atoms, 8 k-points, 9 steps) on 16 vCPUs (AMD EPYC), summing to 20 min.", "r²SCAN single point, 12 runs (spin-polarised): from 15 s (30 atoms, 36 k-points) to 3.2 min (150 atoms, 10 k-points, cell with vacuum) on 16 vCPUs (AMD EPYC), summing to 14 min.", "r²SCAN single point with band energies, 4 runs (spin-polarised): from 13 s (30 atoms, 24 k-points, bands at 1 k-point) to 6.8 min (150 atoms, 10 k-points, bands at 18 k-points, cell with vacuum) on 16 vCPUs (AMD EPYC), summing to 15 min.", "HSE06 single point with band energies (30 atoms, 24 k-points, bands at 1 k-point, spin-polarised): 11 min on 16 vCPUs (AMD EPYC).", "HSE06 single point, unfinished (60 atoms, 6 k-points, spin-polarised, cell with vacuum): 20 h on 16 vCPUs (AMD EPYC).", "HSE06 single point, unfinished (90 atoms, 6 k-points, spin-polarised, cell with vacuum): 13 h on 32 vCPUs (AMD EPYC).", "HSE06 single point (60 atoms, 6 k-points, spin-polarised, cell with vacuum): 42 min on 16 vCPUs (AMD EPYC).", "Together these used 756 vCPU-hours.", "These runs were for 3 cuts of its faces together."]}}